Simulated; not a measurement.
{"formula": "Sr2Pt2O7", "space_group": "Fd-3m", "property": "magnetic ground state among collinear orders", "method": {"name": "r²SCAN", "program": "dft", "known_error": "On oxides and halides that come out as metals without a U in our tests, it told rightly whether a magnet has a net moment or is an antiferromagnet in 25 of 44, and gave moments to 32 of 38 that have no magnetic order. Its competing phases and elements may have used any of our builds. Put on one zero, their energies agreed within 0.13 meV per atom in nine of ten, but about one magnetic run in fifty ended in another state."}, "notes": ["The moments are spins alone, and a site's is that within a sphere whose radius is about 0.4 of its atom's shortest bond.", "A label such as O1 counts that element's sites, in the structure's order.", "The values with spin–orbit coupling rest on a further run, with no atom moved and the spins started along c. All the others leave it out.", "Without a U, r²SCAN can turn an insulating oxide or halide with moments into a metal.", "r²SCAN can give a metal moments that are too large, or that the real one lacks, and can choose the wrong order."], "caution": "Some of these results are doubtful; see the notes after them.", "structure": {"origin_choice": 2, "cell": {"a": 10.481}, "sites": [["Sr", "16c", 0, 0, 0], ["Pt", "16d", 0.5, 0.5, 0.5], ["O", "8a", 0.125, 0.125, 0.125], ["O", "48f", 0.4268, 0.125, 0.125]], "relaxed_in": "r²SCAN", "starting_structure": "a calculated one from the Alexandria database"}, "values": {"magnetic_order": "ferromagnetic", "kind_of_order_is_decided_in_this_method": true, "net_moment_μB_per_formula_unit": 2.0, "magnetisation_T": 0.16, "site_moments_μB": {"Sr": [0.05, 0.01], "Pt": 0.28, "O1": 0.4, "O2": 0.13}, "spin_polarisation_at_fermi_level_percent": -77, "whole_band_gap_of_the_insulating_spin_eV": 1.62, "with_spin_orbit": {"sizes_of_spin_moments_μB": {"Pt": 0.02, "O": {"from": 0.0, "to": 0.39}}, "net_spin_moment_μB_per_formula_unit": 0.35}, "without_it_on_the_same_k_points": {"sizes_of_spin_moments_μB": {"Pt": 0.28, "O": {"from": 0.13, "to": 0.4}}, "net_spin_moment_μB_per_formula_unit": 2.0}, "list_of_orders": [{"order": "parallel spins with other moments on O", "energy_meV_per_magnetic_atom": -1.3}, {"order": "parallel spins", "energy_meV_per_magnetic_atom": 0}, {"order": "spins opposed in 1/4 of the Pt–Pt pairs at 3.71 Å and half at 6.42 Å (0.2 μB on only 3/4 of the Pt)", "energy_meV_per_magnetic_atom": 17.0}, {"order": "spins opposed in none of the Pt–Pt pairs at 3.71 Å and all at 6.42 Å (0.2 μB on only half of the Pt)", "energy_meV_per_magnetic_atom": 26}]}, "ground_state": {"method": "r²SCAN", "program": "dft", "energy_above_hull_meV_per_atom": 64}, "notes_on_the_results": {"notes": ["By their coarse meshes of k-points, the list's energies can be several meV off.", "The polarisation is averaged over about 0.1 eV, and is negative since it favours the minority spin.", "This is the lowest state found from 20 collinear starts. The list's distances and energies, per Pt, are from rougher runs with fewer k-points, on one structure close to the final one. With the two compared states relaxed and with the full k-points, the best other state lies 16.9 meV per Pt higher.", "Parallel spins gain 19.7 meV per Pt on leaving the crystal's symmetry, under which the electrons share a degenerate level's orbitals equally. That comes from filling some of those orbitals rather than others, together with the distortion, and mostly from the filling if the atoms hardly move.", "A distortion to a lower symmetry shifts atoms by up to 0.08 Å, which is averaged out in the structure that is given.", "It is a half-metal, with its gap in the majority spin. The polarisation's average reaches an edge of that gap, so the polarisation isn't a half-metal's 100% in the other spin, and the crystal may only be near one.", "Spin–orbit coupling takes the ground state's density of states at the Fermi level from 0.22 to 0.45 per eV per atom."]}}